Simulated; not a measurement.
{"formula": "InAlTe3", "space_group": "Cc", "property": "spin–orbit splittings at the band edges", "method": {"name": "r²SCAN with spin–orbit coupling", "program": "dft", "known_error": "In our tests on 11 semiconductors with no atom heavier than tellurium, r²SCAN's split-off energies were typically 5% under the measured ones (in Carrier and Wei, arXiv:cond-mat/0403409), while its gaps are usually too narrow, and its spin splittings have had only one test against measurement (Sakano et al., arXiv:1205.3005)."}, "notes": ["The bands, and so the gap, were made self-consistent with spin–orbit coupling, with no atom moved.", "Coordinates of k are in the reciprocal axes of the conventional cell.", "The remaining notes are on the crystal's structure and ground state.", "The gap in r²SCAN+rVV10 is typically 20 to 30% too narrow, by our tests.", "With spin–orbit coupling a gap in r²SCAN+rVV10 is usually too narrow, so it needn't be nearer the real one than the gap without."], "caution": "Some of these results are doubtful; see the notes after them.", "structure": {"cell": {"a": 7.405, "b": 13.027, "c": 7.349, "beta": 106.73}, "sites": [["In", "4a", 0, 0.2481, 0], ["Al", "4a", 0.0296, 0.4167, 0.5079], ["Te", "4a", 0.3629, 0.0712, 0.6335], ["Te", "4a", 0.3873, 0.4259, 0.6466], ["Te", "4a", 0.4001, 0.2603, 0.0996]], "relaxed_in": "r²SCAN+rVV10", "starting_structure": "a calculated one, made by putting other elements into a structure from the Materials Project or the Crystallography Open Database and relaxing it with the learned potential PET-OMat"}, "values": {"r²SCAN_gap_without_the_coupling_eV": 1.22, "r²SCAN_gap_with_the_coupling_eV": 1.08, "valence_top_at": "near k = (0, 0.04, 0)", "conduction_bottom_at": "near k = (0.34, 0.99, −0.35)", "valence_spin_splitting_meV": 14, "valence_spin_splitting_coefficient_α_eV_Å": 0.34, "conduction_spin_splitting_meV": 17}, "ground_state": {"method": "r²SCAN+rVV10", "program": "dft", "energy_above_hull_meV_per_atom": 0, "magnetic_order": "none"}, "notes_on_the_results": {"notes": ["Without the coupling, the valence edge at Γ has three levels within 600 meV. With it, the second pair of levels there lies 240 meV lower than the first, and the third 801 meV lower. The closest fit to one threefold level has a split-off energy of 479 meV. That doesn't count as a value, since levels so far apart may be unrelated, and fit by chance.", "Without the coupling, the conduction edge isn't a threefold level that lies clear of the other bands, so it gets no split-off energy.", "Spins at the valence edge: the band's two branches lie 14 meV apart. The edge lies 0.020 Å⁻¹ from Γ, where time reversal makes them meet, and 2.8 meV higher than the band there. Near Γ they part by 2αk, with a linear coefficient α of 0.34 eV Å along [0 1 0], 0.14 roughly along [2 0 3], and next to nothing at right angles to both. The spins keep mostly to one axis, roughly along [3 0 1]. Their component along it makes up 94% of their squared length, with each direction of k weighted by its splitting squared. But the spin–orbit field that splits the branches keeps less to one axis than the spins do, since they follow it more fully along some axes than along others. The field's share, which is the largest α² over the sum of α² along α's three principal axes, is 86%, and counts as the overall share. Rashba's pattern makes up 37% of the spins' squared length, with the same weights.", "Spins at the conduction edge: the band's two branches lie 17 meV apart. The edge is a valley away from the k-points at which time reversal makes them meet, so it has no linear coefficient. Of such points the band comes nearest to the edge at the zone-boundary point k = (0.5, 0.5, −0.5), 199 meV higher, near which its branches part by 2αk, with α of 0.51 eV Å roughly along [1 0 1], 0.29 roughly along [2 1 −2], and next to nothing at right angles to both."]}, "run_times": {"this_property": ["r²SCAN single point, 2 runs (10 atoms): 8 s (3×3×3 k-mesh) and 29 s (5×5×5 k-mesh) on 4 vCPUs (Intel Xeon 6975P-C).", "r²SCAN single point with band energies, 2 runs (10 atoms, 3×3×3 k-mesh): 10 s (bands at 26 k-points) and 93 s (bands at 79 k-points) on 4 vCPUs (AMD EPYC).", "r²SCAN single point with band energies (10 atoms, 3×3×3 k-mesh, bands at 17 k-points): 6 s on 16 vCPUs (Intel Xeon).", "r²SCAN+SOC single point with band energies (10 atoms, 3×3×3 k-mesh, with a search for the band edges over many further k-points): 75 s on 16 vCPUs (AMD EPYC).", "Together these used 31 vCPU-minutes."]}}